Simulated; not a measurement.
{"material": "amorphous SiO₂/largely crystalline HfO₂ with an oxide layer of 50% Ca and 50% Sn", "family": "dipole layers between amorphous silica and largely crystalline hafnia", "design": {"dopant": "Sn", "codopant": "Ca", "share": 50}, "added_cations_1e14_per_cm2": {"Ca": 3.63, "Sn": 3.63}, "method": "Learned potentials made this structure. NEP89 quenched the two films, and PET-MAD relaxed them, and then, with every mass set to 25 u, melted the middle of the stack at 5000 K, held it at 3200 K for 4.5 ps, cooled it to 1400 K in 9 ps and then to 100 K, and relaxed it. r²SCAN at 500 eV (PAW, Γ point, dipole correction) then relaxed it for up to 12 steps, towards 0.12 eV/Å. Atoms tagged 0 stayed where the potentials put them, and those tagged 2 moved as one body. The undoped stacks' and crystalline oxides' values were calculated beforehand in the DFT code, with the same PAW files. A threshold shift is the vacuum step of a blank, which is the same stack with a layer of HfO₂, less this stack's.", "check_against_measurements": "This method missed its check: for six elements, differences between mean shifts were 0.32 V off, where 0.25 was allowed and predicting no change gives 0.44. That supports a large change's direction, and not its size. The other quantities are unchecked. No measured shift was compared for Ca. No measured shift was compared for Sn.", "limits": "There is no silicon channel, gate metal or fixed charge, and the layer was put at the interface by hand. The potentials have no explicit long-range electrostatics. PET-MAD's energies favour large dipoles more than r²SCAN's do, so it probably exaggerates differences between layers. The slab's free faces can set its gap. The melt's height is fixed by an assumed volume for each oxide, which the added thickness mostly repeats.", "note": "This is one small glass. Its step scatters from glass to glass by 0.6 to 1.2 V, depending on the layer, so only the mean of many is a prediction. A state's shares are as the DFT code divides it among the atoms, and another division would give other shares.", "zero_of_the_shifts": "The blank only adds HfO₂ to HfO₂, which should shift nothing, yet its vacuum step lies 0.26 ± 0.05 V from that of the stack with no layer, for an unknown cause. So the zero of these shifts is unsure by about that much, and those from the blank were mostly more negative than the measured ones.", "threshold_shift_of_all_cells_V": {"mean": -0.522, "standard_error": 0.074, "cells": 123, "mean_from_the_stack_with_no_layer": -0.273}, "r2SCAN": {"vacuum_step_hafnia_less_silica_eV": -0.835, "slab_gap_eV": 3.386, "highest_filled_state_shares": {"O": 0.95, "Si": 0.0, "Hf": 0.05, "Sn": 0.0, "Ca": 0.0}, "lowest_empty_state_shares": {"O": 0.6, "Si": 0.05, "Hf": 0.03, "Sn": 0.26, "Ca": 0.05}, "threshold_shift_V": -1.023, "largest_force_left_eV_per_angstrom": 0.089, "dopants": {"Ca": {"effective_coordination_number": 4.75, "oxygen_bond_angstrom": 2.33, "share_of_its_oxygens_on_Si": 0.5, "share_of_its_oxygens_on_Hf": 0.55}, "Sn": {"effective_coordination_number": 5.0, "oxygen_bond_angstrom": 2.016, "share_of_its_oxygens_on_Si": 0.42, "share_of_its_oxygens_on_Hf": 0.53}}, "Si_O_Si_bridges": 42, "oxygens_on_one_Si": 13, "O_O_bonds": 0}, "structure_from_the_learned_potentials": {"cell_angstrom": [10.5, 10.5, 29.0], "elements": "O O Si O Si O O O O O Si Si O O O O O O O Si O O Si O O O O O Si O O O O Si O Si O Si O O Si O O O Si O O O Si O Si Si Si Si Si O O O O O O O O O Si Si Si Si O Si O Si Hf O O O Hf Hf O O O O O O Hf Hf O O O O O O O O O O O O O O O Hf Hf O O Hf Hf O O Hf Hf O O O Hf O O Hf Hf Hf O Hf O O O O O Hf O O Hf Hf O Hf O O O O Hf Hf O O Hf Hf O Sn O O O O O O O Ca Ca Sn O O O Ca Sn Ca O Sn", "tags": "00010011011110000011101100110101000001010110010010111111110011111000000011221221212122212111122122222211211112222122112211212112221121111212111211111111111111111111", "positions_angstrom": [[3.497, 2.172, 6.28], [4.709, 10.22, 8.607], [0.591, 2.062, 8.642], [7.388, 2.551, 9.201], [2.102, 1.363, 6.29], [1.678, 7.81, 5.182], [9.731, 3.505, 11.774], [2.748, 2.252, 14.476], [9.574, 1.588, 8.298], [8.773, 0.997, 10.648], [6.759, 3.921, 9.695], [9.237, 4.974, 11.273], [5.456, 3.737, 10.668], [1.025, 2.388, 5.625], [9.637, 4.157, 6.373], [4.038, 8.484, 5.834], [7.383, 0.137, 8.249], [5.687, 0.768, 6.44], [4.76, 7.96, 10.78], [4.633, 4.948, 11.357], [10.188, 5.778, 10.199], [10.448, 8.305, 8.915], [4.581, 0.999, 9.66], [7.819, 4.722, 10.597], [1.365, 6.654, 7.563], [8.922, 6.267, 7.994], [8.408, 7.644, 10.358], [2.317, 7.834, 9.856], [2.509, 8.99, 5.94], [0.667, 2.039, 10.304], [2.26, 10.498, 5.415], [3.231, 1.155, 10.46], [4.19, 7.248, 8.211], [8.236, 1.189, 9.117], [9.948, 6.637, 5.647], [6.011, 10.142, 7.581], [7.526, 5.428, 5.953], [3.814, 7.179, 9.76], [5.747, 3.474, 6.355], [5.036, 9.363, 12.682], [4.978, 2.168, 6.894], [9.004, 6.102, 12.466], [8.948, 4.646, 17.47], [4.911, 2.234, 8.538], [9.001, 5.64, 6.502], [6.978, 7.913, 12.618], [5.216, 6.1, 6.315], [1.629, 1.094, 7.838], [10.348, 4.781, 16.676], [0.963, 3.523, 8.002], [5.376, 7.665, 12.315], [9.497, 7.003, 9.311], [5.776, 0.296, 12.429], [3.888, 1.099, 14.805], [8.404, 7.598, 11.987], [3.712, 5.628, 10.203], [5.638, 5.985, 12.017], [0.158, 9.543, 14.908], [6.573, 4.87, 8.408], [2.074, 9.091, 7.493], [7.298, 0.41, 12.922], [5.734, 0.786, 10.854], [10.291, 1.116, 12.754], [4.71, 1.209, 13.359], [9.909, 1.903, 11.387], [6.244, 4.941, 6.801], [4.938, 7.596, 6.843], [1.471, 7.997, 8.488], [6.199, 8.6, 7.115], [1.042, 6.544, 5.964], [1.518, 5.007, 5.68], [0.704, 3.779, 6.4], [8.006, 6.447, 18.006], [4.486, 2.746, 19.85], [6.376, 6.541, 22.003], [9.876, 4.018, 21.813], [6.26, 3.888, 19.654], [8.126, 5.426, 22.295], [8.122, 9.305, 23.749], [3.189, 4.861, 15.62], [6.376, 4.017, 21.811], [9.582, 2.226, 18.894], [2.876, 6.541, 22.004], [2.99, 10.209, 14.962], [4.626, 5.427, 22.295], [1.124, 0.178, 22.281], [8.129, 6.866, 23.815], [5.995, 10.206, 17.869], [9.875, 1.298, 21.995], [0.332, 3.956, 15.39], [7.984, 10.288, 15.498], [8.14, 10.2, 20.146], [6.536, 2.282, 18.495], [4.623, 9.306, 23.752], [4.626, 6.865, 23.818], [3.021, 5.74, 18.31], [6.373, 9.269, 21.799], [4.624, 4.052, 23.764], [9.876, 6.544, 21.993], [4.624, 1.61, 23.809], [9.876, 9.272, 21.797], [6.377, 8.016, 23.385], [4.869, 6.542, 18.336], [2.742, 0.277, 18.228], [2.876, 9.267, 21.798], [1.439, 9.938, 16.379], [10.013, 4.021, 19.638], [1.128, 5.317, 20.162], [3.204, 2.953, 17.796], [1.125, 5.426, 22.294], [9.876, 8.014, 23.38], [1.126, 4.052, 23.766], [1.125, 1.61, 23.812], [8.023, 8.788, 18.115], [2.876, 8.015, 23.386], [2.875, 1.293, 21.993], [8.02, 7.181, 16.101], [9.849, 9.022, 19.605], [9.876, 2.76, 23.393], [6.375, 2.759, 23.391], [10.397, 10.118, 17.95], [6.916, 8.832, 16.438], [8.124, 4.052, 23.767], [2.019, 8.31, 17.372], [2.874, 4.017, 21.81], [4.679, 5.233, 20.156], [6.651, 7.207, 19.368], [4.624, 0.177, 22.279], [1.121, 6.865, 23.815], [6.375, 1.293, 21.997], [4.687, 1.391, 18.272], [2.915, 4.047, 19.598], [8.125, 1.61, 23.813], [2.832, 9.325, 19.667], [0.982, 10.48, 20.212], [8.154, 4.817, 20.07], [4.362, 8.117, 19.475], [1.124, 9.305, 23.751], [1.243, 6.671, 18.355], [8.125, 0.18, 22.28], [4.662, 0.044, 20.099], [9.699, 7.022, 18.978], [6.339, 9.187, 19.633], [2.875, 2.759, 23.389], [0.236, 6.355, 16.526], [9.032, 10.348, 13.793], [1.344, 2.782, 19.978], [1.259, 8.054, 19.842], [4.68, 1.368, 16.154], [0.86, 4.336, 17.898], [4.254, 7.319, 13.531], [1.571, 6.965, 13.617], [5.358, 7.631, 16.755], [2.662, 8.913, 13.116], [10.056, 7.21, 14.572], [3.066, 5.78, 13.948], [1.081, 1.525, 16.662], [6.299, 5.116, 18.022], [9.395, 8.639, 12.742], [2.634, 2.333, 12.13], [0.905, 1.343, 18.706], [8.157, 0.901, 17.792], [3.554, 4.41, 12.489], [2.133, 3.222, 16.124]]}, "structure_after_r2SCAN": {"cell_angstrom": [10.5, 10.5, 29.0], "elements": "O O Si O Si O O O O O Si Si O O O O O O O Si O O Si O O O O O Si O O O O Si O Si O Si O O Si O O O Si O O O Si O Si Si Si Si Si O O O O O O O O O Si Si Si Si O Si O Si Hf O O O Hf Hf O O O O O O Hf Hf O O O O O O O O O O O O O O O Hf Hf O O Hf Hf O O Hf Hf O O O Hf O O Hf Hf Hf O Hf O O O O O Hf O O Hf Hf O Hf O O O O Hf Hf O O Hf Hf O Sn O O O O O O O Ca Ca Sn O O O Ca Sn Ca O Sn", "tags": "00010011011110000011101100110101000001010110010010111111110011111000000011221221212122212111122122222211211112222122112211212112221121111212111211111111111111111111", "positions_angstrom": [[3.497, 2.172, 6.28], [4.709, 10.22, 8.607], [0.591, 2.062, 8.642], [7.416, 2.568, 9.173], [2.102, 1.363, 6.29], [1.678, 7.81, 5.182], [9.795, 3.548, 11.738], [2.971, 2.358, 14.28], [9.574, 1.588, 8.298], [8.837, 1.032, 10.63], [6.792, 3.928, 9.691], [9.275, 5.005, 11.247], [5.494, 3.743, 10.663], [1.025, 2.388, 5.625], [9.637, 4.157, 6.373], [4.038, 8.484, 5.834], [7.383, 0.137, 8.249], [5.687, 0.768, 6.44], [4.74, 7.994, 10.77], [4.676, 4.975, 11.316], [10.223, 5.801, 10.171], [10.448, 8.305, 8.915], [4.629, 0.994, 9.655], [7.857, 4.73, 10.584], [1.365, 6.654, 7.563], [8.922, 6.267, 7.994], [8.376, 7.625, 10.309], [2.316, 7.833, 9.852], [2.509, 8.99, 5.94], [0.732, 2.075, 10.278], [2.26, 10.498, 5.415], [3.315, 1.102, 10.518], [4.19, 7.248, 8.211], [8.236, 1.189, 9.117], [9.948, 6.637, 5.647], [6.011, 10.142, 7.581], [7.526, 5.428, 5.953], [3.815, 7.189, 9.752], [5.747, 3.474, 6.355], [5.185, 9.439, 12.582], [4.978, 2.168, 6.894], [9.052, 6.135, 12.429], [9.21, 4.763, 17.143], [4.911, 2.234, 8.538], [9.001, 5.64, 6.502], [7.041, 7.906, 12.623], [5.216, 6.1, 6.315], [1.629, 1.094, 7.838], [10.609, 4.892, 16.363], [0.963, 3.523, 8.002], [5.44, 7.718, 12.28], [9.501, 7.008, 9.296], [5.954, 0.345, 12.309], [4.109, 1.202, 14.583], [8.439, 7.618, 11.935], [3.764, 5.63, 10.142], [5.674, 6.03, 11.958], [0.405, 9.584, 14.656], [6.573, 4.87, 8.408], [2.074, 9.091, 7.493], [7.472, 0.407, 12.81], [5.884, 0.8, 10.725], [10.443, 1.192, 12.677], [4.946, 1.334, 13.173], [9.967, 1.959, 11.342], [6.244, 4.941, 6.801], [4.938, 7.596, 6.843], [1.471, 7.997, 8.488], [6.199, 8.6, 7.115], [1.042, 6.544, 5.964], [1.518, 5.007, 5.68], [0.704, 3.779, 6.4], [8.264, 6.541, 17.733], [4.784, 2.851, 19.582], [6.659, 6.65, 21.69], [10.159, 4.127, 21.5], [6.542, 4.0, 19.343], [8.408, 5.535, 21.982], [8.404, 9.414, 23.435], [3.383, 4.986, 15.452], [6.659, 4.126, 21.498], [9.848, 2.338, 18.618], [3.158, 6.65, 21.691], [3.184, 10.331, 14.691], [4.908, 5.536, 21.982], [1.407, 0.288, 21.967], [8.412, 6.975, 23.502], [6.287, 10.306, 17.592], [10.158, 1.407, 21.682], [0.59, 4.073, 15.068], [8.258, 10.434, 15.351], [8.419, 10.31, 19.834], [6.804, 2.401, 18.181], [4.906, 9.415, 23.439], [4.908, 6.974, 23.505], [3.282, 5.83, 18.045], [6.655, 9.378, 21.486], [4.906, 4.161, 23.451], [10.158, 6.653, 21.68], [4.906, 1.719, 23.496], [10.158, 9.381, 21.484], [6.659, 8.125, 23.072], [5.124, 6.639, 18.04], [2.997, 0.385, 17.928], [3.158, 9.376, 21.485], [1.686, 10.036, 16.134], [10.289, 4.124, 19.345], [1.4, 5.414, 19.846], [3.476, 3.036, 17.543], [1.407, 5.535, 21.98], [10.158, 8.123, 23.067], [1.409, 4.162, 23.452], [1.408, 1.719, 23.498], [8.267, 8.834, 17.859], [3.158, 8.124, 23.072], [3.157, 1.402, 21.68], [8.289, 7.301, 15.826], [10.114, 9.102, 19.322], [10.158, 2.869, 23.08], [6.658, 2.868, 23.078], [10.65, 10.195, 17.67], [7.152, 8.931, 16.178], [8.407, 4.161, 23.454], [2.316, 8.427, 17.123], [3.156, 4.126, 21.496], [4.966, 5.338, 19.849], [6.897, 7.283, 19.092], [4.906, 0.286, 21.966], [1.403, 6.974, 23.502], [6.658, 1.402, 21.684], [4.967, 1.489, 18.009], [3.203, 4.14, 19.322], [8.408, 1.719, 23.5], [3.104, 9.42, 19.354], [1.254, 10.579, 19.904], [8.43, 4.944, 19.743], [4.638, 8.227, 19.164], [1.406, 9.414, 23.438], [1.521, 6.777, 18.076], [8.408, 0.289, 21.966], [4.932, 0.146, 19.791], [9.983, 7.108, 18.678], [6.61, 9.266, 19.348], [3.158, 2.868, 23.076], [0.541, 6.457, 16.234], [9.236, 10.395, 13.651], [1.611, 2.887, 19.688], [1.533, 8.151, 19.561], [4.926, 1.447, 15.913], [1.125, 4.407, 17.569], [4.327, 7.431, 13.483], [1.671, 7.058, 13.289], [5.604, 7.746, 16.475], [2.784, 9.03, 12.834], [10.223, 7.304, 14.362], [3.117, 5.903, 13.814], [1.298, 1.627, 16.396], [6.559, 5.218, 17.706], [9.467, 8.688, 12.582], [2.616, 2.427, 12.032], [1.163, 1.442, 18.432], [8.422, 1.011, 17.53], [3.566, 4.475, 12.411], [2.357, 3.326, 15.916]]}, "run_times": ["melt and quench of 2 cells with the learned potential PET-MAD, 64 runs (164 atoms): 2,916 to 5,098 s each on 4 vCPUs (AMD EPYC, Intel Xeon).", "r²SCAN relaxation, 128 runs (164 atoms): 119 to 1,020 s each on 16 vCPUs (AMD EPYC, Intel Xeon).", "HSE06 single point, 2 runs (164 atoms): 821 to 843 s each on 16 vCPUs (Intel Xeon)."]}